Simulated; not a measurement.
{"formula": "CaCu3Fe2Sb2O12", "space_group": "Pn-3", "property": "Bader charges", "method": {"name": "r²SCAN+U (U = 3 eV on Cu and 2.5 eV on Fe), with Bader's analysis of the density", "program": "our DFT code", "known_error": "In our tests on over 100 crystals, our DFT code's and VASP's mean charges of an element differed by 0.01 e in the median, and by about 0.3 e at most, in perchlorates, where our DFT code's match a calculation with all the electrons."}, "notes": ["A Bader charge is not an oxidation state: in a salt it's usually smaller, and in an alloy it also counts how the atoms share the space.", "Our own script averages the atoms' charges, and gives any maximum of the density on a bond between two like atoms of a non-metal or metalloid to those atoms.", "The values leave out spin–orbit coupling.", "The remaining notes are on the crystal's structure and ground state.", "In our tests on ten oxides and oxychlorides of divalent Cu, the gap in r²SCAN with a U missed measured ones by 0.4 eV on average, and was from 1.0 too narrow to 0.4 too wide.", "r²SCAN+U can choose the wrong magnetic order, or give one to a crystal that really has none.", "Where Cu is beyond divalent, the gap and the moments can be false: r²SCAN with a U gave both to LaCuO₃, whose films are paramagnetic metals (Wang et al., arXiv:2504.07369, 2025)."], "values": {"mean_charges_e": {"Ca": 1.62, "Cu": 1.22, "Fe": 1.98, "Sb": 3.06, "O": -1.28}, "mean_basin_volumes_Å3": {"Ca": 11.2, "Cu": 9.8, "Fe": 7.4, "Sb": 8.7, "O": 11.6}}, "structure": {"origin_choice": 2, "cell": {"a": 7.509}, "sites": [["Ca", "2a", 0.25, 0.25, 0.25], ["Cu", "6d", 0.25, 0.75, 0.75], ["Fe", "4b", 0, 0, 0], ["Sb", "4c", 0.5, 0.5, 0.5], ["O", "24h", 0.0551, 0.5745, 0.7524]], "relaxed_in": "r²SCAN+U (U = 3 eV on Cu and 2.5 eV on Fe)", "starting_structure": "a calculated one from the Materials Project"}, "ground_state": {"method": "r²SCAN+U", "program": "our DFT code", "energy_above_hull_meV_per_atom": 9, "magnetic_order": "ferrimagnetic"}, "run_times": {"this_property": ["Our DFT code, r²SCAN+U single point with Bader charges (40 atoms, 5×5×5 k-mesh, spin-polarised): 46 s on 16 vCPUs (AMD EPYC)."]}}